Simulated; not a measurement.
{"formula": "CuSCN", "space_group": "R3m", "property": "surface energy and band edges", "of": {"face": "(1 0 -1 1)", "terminations": ["S, with C at 0.33 Å beneath it as cut", "Cu, with N at 0.37 Å beneath it as cut"]}, "method": {"name": "r²SCAN on a slab", "program": "dft"}, "notes": ["The cut breaks 4.7 Cu–S (2.31 Å) bonds per nm², for the two new faces together.", "The slab's two sides differ, so its energy and stress are their means, and any pair of numbers is in the order of the terminations.", "The slab is bare and stoichiometric. A learned potential (PET-OMat) chose its cut.", "The remaining notes are on the crystal's structure and ground state.", "r²SCAN puts Cu's and Ag's filled d levels too high, so such a compound's gap is typically 0.6 to 1.1 eV too narrow, and can close."], "caution": "Some of these results are doubtful; see the notes after them.", "values": {"mean_surface_energy_J_per_m2": null, "ionisation_energy_eV": null, "electron_affinity_eV": null}, "structure": {"cell": {"a": 3.788, "c": 16.377}, "sites": [["Cu", "3a", 0, 0, 0], ["C", "3a", 0, 0, 0.1862], ["N", "3a", 0, 0, 0.115], ["S", "3a", 0, 0, 0.2876]], "relaxed_in": "r²SCAN", "starting_structure": "a calculated one from the Materials Project", "slab": {"atoms": 28, "thickness_A": 22.5, "surface_cell": {"a": 3.79, "b": 5.88, "gamma": 108.8}}}, "ground_state": {"method": "r²SCAN", "program": "dft", "energy_above_hull_meV_per_atom": 286, "magnetic_order": "none"}, "notes_on_the_results": {"notes": ["As cut, the slab has an electric field inside, from a polar cut or from charge that passes between its sides, and it wasn't relaxed. Another termination of this face needn't have one. Such a field tilts a slab's levels, and makes its energy depend on its thickness. So its figures are unreliable, and none is given as a value."], "on_the_method": {"known_error": "None applies, since it gives no value."}}, "run_times": {"this_property": ["The learned potential PET-OMat, first guess at the structure, which DFT may not use (4 atoms): 10 s on 4 vCPUs (AMD EPYC).", "The learned potential PET-OMat, screening and relaxations of candidate slabs, 3 runs (at most 128 atoms): from 69 s (1 face) to 4.1 min (13 faces) on 16 vCPUs (AMD EPYC), summing to 6.5 min.", "r²SCAN relaxation in a fixed cell, 4 runs (cell with vacuum): from 17 s (28 atoms, 9 k-points, 5 steps) to 32 s (60 atoms, 5 k-points, 6 steps) on 16 vCPUs (AMD EPYC), summing to 1.8 min.", "r²SCAN single point, 7 runs: from 6 s (4 atoms, 208 k-points) to 83 s (4 atoms, 4,725 k-points) on 4 vCPUs (AMD EPYC), summing to 3.1 min.", "r²SCAN single point, 6 runs (cell with vacuum): from 17 s (28 atoms, 36 k-points) to 81 s (28 atoms, 225 k-points) on 16 vCPUs (AMD EPYC), summing to 3.7 min.", "r²SCAN single point with band energies, 2 runs (cell with vacuum): 49 s (40 atoms, 16 k-points, bands at 29 k-points) and 90 s (60 atoms, 12 k-points, bands at 21 k-points) on 16 vCPUs (AMD EPYC).", "r²SCAN single point with band energies, 2 runs (4 atoms, bands at 1 k-point): 4 s (196 k-points) and 5 s (108 k-points) on 4 vCPUs (AMD EPYC).", "HSE06 single point with band energies (4 atoms, 196 k-points, bands at 1 k-point): 16 s on 16 vCPUs (Intel Xeon Platinum 8488C).", "HSE06 single point, 2 runs (cell with vacuum): 3.8 min (28 atoms, 6 k-points) and 8.4 min (40 atoms, 4 k-points) on 16 vCPUs (AMD EPYC).", "Together these used 7.4 vCPU-hours.", "These runs were for 3 cuts of its faces together."]}}